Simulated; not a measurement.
{"what": "The passage of one Zn atom through monolayer h-BN with a four-atom hole (one N and its three neighbours) whose 6 rim atoms each carry one H.", "series": ["Metals through monolayer h-BN with a four-atom hole (one N and its three neighbours) whose 6 rim atoms each carry one H (the metal changes)", "Zn through openings in monolayer h-BN (the opening changes)"], "method": "Plane-wave PAW DFT in our DFT code, with a smooth cutoff about 510 eV, Gaussian smearing of 0.01 eV, a dipole correction and a search for lower electronic states at each minimum and top. Structures, and every value that names no other method, are from r²SCAN+rVV10 on Γ alone, at its own lattice constant. The values of HSE06+rVV10, rev-vdW-DF2, RPBE are single points at those structures, and not their own minima or saddles. HSE06's rVV10 has our DFT code's own fitted damping. RPBE has no dispersion. VASP 6.6.1 repeated r²SCAN+rVV10's single points with its own PAW datasets, at 600 eV. The periodic cell is neutral, with one guest, and the sheet free-standing, with no substrate, metal film or field. Energies are static, with no zero-point or thermal terms, and with collinear spin and no spin–orbit coupling.", "search": "The learned potential PET-MAD-S 1.6 proposed the structures: it dropped the atom on up to ten spots of each face (or of one, where they're alike) and put it at 16 random places in the sheet, all within 3.1 Å of the defect's middle, and relaxed 3 ways through, of which 1 had its minima relaxed in DFT. The minima and tops given here were then relaxed in r²SCAN+rVV10, with every atom free and the cell fixed, the tops by a climbing elastic band. The atom was also dropped into the widest channel in r²SCAN+rVV10 itself. The path is the lowest over all those hops, which may be joined through copies by symmetry. Hops that looked far lower than the highest weren't climbed. No path was tried on which the atom stays behind in place of one of the sheet's, so a lower route may exist.", "lab_check": "The barriers are unchecked, as we found no measured one for a metal's passage through a known opening. Against related measurements, mostly on supported sheets or bulk crystals, r²SCAN+rVV10 missed two of our marks. Taking a top under the free atom's energy plus 0.3 eV as passable, it gave 4 of 5 reported outcomes (3 of them inferred with DFT's help), but not the only one that was blocked, Au at bilayer silica. For K on graphene it gave a binding 46% (0.46 eV) stronger, and a height just over 7% lower, than those on graphite, against marks of 25% and 7%. It met our marks on 6 bond lengths in graphene's holes (1.2% off on average; 4 are EXAFS fits of N-doped carbon powders) and on adatoms' sites and magnetism (5 of 6 right, but not Co's site).", "known_errors": "The search can miss a lower path or minimum. A second one, with other random starts and twice the effort, moved 5 of 58 random cases' barriers by over 0.1 eV: one down by 0.4 eV (53%), and four up by 8 to 14%. Another learned potential led DFT to a barrier over 0.1 eV lower in 2 of 27 (by 4 to 5%), and to such a deeper minimum in 1 of 28 (by 7% of its binding). Cells about twice as large moved 10 barriers by 0.05 eV on average (1.5% of their mean, but 45% of the smallest), and their binding energies by up to 7%, though the cases that depend most on the k-mesh weren't among them. In 4 cases VASP, on the same structures, differed by up to 0.02 eV in the barrier (at most 8%) and up to 0.13 eV in the binding energy (29% of that one).", "definitions": "A minimum counts if the guest has pulled none of the sheet's atoms from its place and lies within 3.9 Å of the defect's axis, or else only where no other was found. A landing is the lowest such one that an atom dropped from that side relaxed into, which can lie within the sheet, or at which the proposed paths stopped at over 0.5 Å from the middle on that side, if the way from there has the same top. A barrier is the path's top over that landing, so it leaves out the energy to get away again afterwards. The binding energy is the free atom's and the empty sheet's, less that of the deepest minimum that counts, which needn't lie on the path. A height is over the sheet's middle plane, as that lies about the atom. The solid metal is hcp Zn.", "empty_sheet": {"cell": "B33N35H6", "unstrained_lattice_constant_A": 2.499, "faces_are_alike": true, "widest_straight_channel_radius_to_the_nuclei_A": 1.78, "buckling_A": 1.79, "cell_moment_muB": {"r²SCAN+rVV10": 0.0, "HSE06+rVV10": 0.0, "rev-vdW-DF2": 0.0, "RPBE": 0.0, "r²SCAN+rVV10 in VASP": 0.0}, "highest_filled_and_lowest_empty_level_from_the_upper_vacuum_eV": {"r²SCAN+rVV10": [-5.99, -0.99], "HSE06+rVV10": [-6.55, -1.15]}, "about": "This is the lowest form that was found from starts near the plain cut. One whose atoms have hopped to other sites could be lower.", "largest_move_as_the_opening_relaxed_A": 1.51}, "free_atom_moment_muB": {"r²SCAN+rVV10": 0.0, "HSE06+rVV10": 0.0, "rev-vdW-DF2": 0.0, "RPBE": 0.0, "r²SCAN+rVV10 in VASP": 0.0}, "energies": {"barrier_from_above_eV": {"r²SCAN+rVV10": 1.57, "HSE06+rVV10": 1.73, "rev-vdW-DF2": 1.67, "RPBE": 1.88, "r²SCAN+rVV10 in VASP": 1.57}, "binding_energy_eV": {"r²SCAN+rVV10": 0.19, "HSE06+rVV10": 0.18, "rev-vdW-DF2": 0.16, "RPBE": -0.1, "r²SCAN+rVV10 in VASP": 0.2}, "top_over_the_free_atom_eV": {"r²SCAN+rVV10": 1.38, "HSE06+rVV10": 1.54, "rev-vdW-DF2": 1.52, "RPBE": 1.98, "r²SCAN+rVV10 in VASP": 1.38}, "deepest_minimum_over_the_solid_metal_eV": {"r²SCAN+rVV10": 1.49}, "top_over_the_solid_metal_eV": {"r²SCAN+rVV10": 3.06}, "deepest_minimum_over_an_adatom_on_the_perfect_sheet_eV": {"r²SCAN+rVV10": -0.05, "HSE06+rVV10": -0.04, "rev-vdW-DF2": -0.04, "RPBE": 0.0}, "top_over_an_adatom_on_the_perfect_sheet_eV": {"r²SCAN+rVV10": 1.52, "HSE06+rVV10": 1.69, "rev-vdW-DF2": 1.64, "RPBE": 1.88}}, "agreement": {"barrier_from_above": "The 4 functionals span 0.31 eV (20% of r²SCAN+rVV10's value), and agree on the sign.", "binding_energy": "The 4 functionals span 0.29 eV (153% of r²SCAN+rVV10's value), and differ in sign.", "top_over_the_free_atom": "The 4 functionals span 0.60 eV (43% of r²SCAN+rVV10's value), and agree on the sign."}, "rates": {"about": "log₁₀ of the passages a second of an atom at the upper landing, by Arrhenius's law with an assumed, and not calculated, attempt frequency of 10¹³ per second. It leaves out getting away on the far side, and the atom's leaving by easier ways.", "at_100_C": {"r²SCAN+rVV10": -8.2, "HSE06+rVV10": -10.4, "rev-vdW-DF2": -9.6, "RPBE": -12.4, "spread_in_decades": 4.2}, "at_400_C": {"r²SCAN+rVV10": 1.2, "HSE06+rVV10": 0.0, "rev-vdW-DF2": 0.5, "RPBE": -1.1, "spread_in_decades": 2.3}}, "landing_from_above": {"height_A": 3.02, "nearest_neighbours_A": {"H": [3.08, 3.1], "B": [3.3]}, "guest_hirshfeld_moment_muB": 0.0, "guest_bader_charge_e": 0.04, "largest_move_of_a_sheet_atom_A": 0.07, "cell_moment_muB": {"r²SCAN+rVV10": 0.0, "HSE06+rVV10": 0.0, "rev-vdW-DF2": 0.0, "RPBE": 0.0, "r²SCAN+rVV10 in VASP": 0.0}, "highest_filled_and_lowest_empty_level_from_the_upper_vacuum_eV": {"r²SCAN+rVV10": [-6.02, -1.54], "HSE06+rVV10": [-6.41, -1.44]}}, "top_of_the_path": {"height_A": 0.0, "nearest_neighbours_A": {"H": [2.15, 2.15, 2.22, 2.22], "N": [2.52, 2.52]}, "guest_hirshfeld_moment_muB": 0.0, "guest_bader_charge_e": 0.1, "largest_move_of_a_sheet_atom_A": 0.68, "cell_moment_muB": {"r²SCAN+rVV10": 0.0, "HSE06+rVV10": 0.0, "rev-vdW-DF2": 0.0, "RPBE": 0.0, "r²SCAN+rVV10 in VASP": 0.0}, "highest_filled_and_lowest_empty_level_from_the_upper_vacuum_eV": {"r²SCAN+rVV10": [-4.81, -1.72], "HSE06+rVV10": [-5.08, -1.57]}, "energy_of_bending_the_sheet_alone_eV": 0.55}, "path": {"about": "From above to below, in r²SCAN+rVV10. Energies count from the landing from above, and the images' include the smearing's entropy.", "steps": [{"minimum_eV": 0.0, "height_A": 3.02, "nearest_neighbours_A": {"H": [3.08, 3.1], "B": [3.3]}}, {"hop": "climbed", "top_eV": 1.57, "images_height_A": [3.02, 3.03, 2.09, 1.04, 0.0, -1.04, -2.12, -3.03, -3.02], "images_eV": [0.0, 0.02, 0.41, 1.17, 1.57, 1.17, 0.38, 0.02, 0.0], "images_cell_moment_muB": [0, 0, 0, 0, 0, 0, 0, 0, 0]}, {"minimum_eV": 0.0, "height_A": -3.02, "nearest_neighbours_A": {"H": [3.08, 3.1], "B": [3.3]}}], "crosses_this_far_from_the_axis_A": 0.5}, "structures": {"about": "Cartesian positions in Å, from r²SCAN+rVV10, of the guest and of 24 of the sheet's atoms about its way.", "cell": [[14.996, 0.0, 0.0], [-7.498, 12.987, 0.0], [0.0, 0.0, 14.0]], "empty": ["B -2.49 2.89 -0.25", "N -1.26 2.27 -0.64", "B 1.25 -3.62 0.19", "N 1.32 -2.20 0.01", "N 2.57 -0.04 -0.01", "B 0.00 2.96 -0.64", "N 1.26 2.33 -0.90", "N 0.00 4.36 -0.31", "B 2.54 -1.47 0.00", "B 3.76 0.72 -0.18", "B 2.51 2.92 -0.52", "N -3.78 -2.18 0.30", "B -3.75 0.71 0.24", "N -2.59 -0.04 0.63", "N -3.72 2.15 -0.01", "B -1.27 -3.64 0.52", "B -2.57 -1.48 0.64", "N -1.39 -2.25 0.89", "H -0.58 -1.79 1.28", "H -1.76 0.47 0.88", "H -1.28 1.29 -0.89", "H 1.27 1.40 -1.28", "H 1.71 0.46 0.17", "H 0.46 -1.71 -0.17"], "landing_from_above": ["Zn 0.44 1.98 2.45", "B -2.50 2.89 -0.25", "N -1.26 2.28 -0.67", "B 1.25 -3.62 0.17", "N 1.32 -2.21 -0.03", "N 2.56 -0.05 -0.08", "B -0.01 2.97 -0.67", "N 1.26 2.34 -0.94", "N 0.00 4.36 -0.30", "B 2.54 -1.47 -0.04", "B 3.76 0.72 -0.22", "B 2.51 2.93 -0.53", "N -3.77 -2.18 0.32", "B -3.75 0.71 0.24", "N -2.59 -0.04 0.62", "N -3.72 2.15 -0.01", "B -1.27 -3.64 0.52", "B -2.56 -1.48 0.64", "N -1.38 -2.25 0.89", "H -0.57 -1.78 1.26", "H -1.75 0.47 0.87", "H -1.29 1.30 -0.92", "H 1.27 1.42 -1.33", "H 1.70 0.45 0.10", "H 0.46 -1.72 -0.21"], "top_of_the_path": ["Zn -0.42 0.25 0.00", "B -2.50 2.92 -0.33", "N -1.32 2.38 -0.97", "B 1.27 -3.63 0.35", "N 1.36 -2.22 0.18", "N 2.60 -0.06 -0.16", "B -0.01 3.03 -0.88", "N 1.26 2.40 -1.16", "N 0.01 4.37 -0.38", "B 2.57 -1.48 0.01", "B 3.78 0.71 -0.34", "B 2.52 2.94 -0.69", "N -3.78 -2.19 0.38", "B -3.78 0.71 0.33", "N -2.72 -0.05 0.97", "N -3.69 2.13 0.00", "B -1.28 -3.65 0.69", "B -2.62 -1.51 0.88", "N -1.45 -2.29 1.16", "H -0.64 -1.83 1.54", "H -2.04 0.46 1.50", "H -1.42 1.53 -1.51", "H 1.26 1.46 -1.53", "H 1.72 0.41 -0.03", "H 0.50 -1.69 0.04"]}, "run_times": ["relaxation with r²SCAN+rVV10 in our DFT code (2 atoms): 4 s on 8 vCPUs (AMD EPYC).", "starting structures, relaxed by the learned potential PET-MAD-S 1.6 (74 atoms): 88 s on 4 vCPUs (AMD EPYC).", "r²SCAN+rVV10 relaxations in our DFT code, with searches for lower electronic states, 17 runs (74 to 75 atoms): 35 to 215 s each on 16 vCPUs (AMD EPYC, Intel Xeon).", "a search for resting places and paths, by the learned potential PET-MAD-S 1.6 (75 atoms): 293 s on 8 vCPUs (AMD EPYC).", "r²SCAN+rVV10 climbing elastic band in our DFT code, with a search for lower electronic states at its top (75 atoms): 212 s on 16 vCPUs (Intel Xeon).", "single points in our DFT code, with searches for lower electronic states, by r²SCAN+rVV10, rev-vdW-DF2, RPBE, 4 runs (1 to 75 atoms): 21 to 408 s each on 16 vCPUs (AMD EPYC, Intel Xeon).", "HSE06+rVV10 single point in our DFT code, started from r²SCAN+rVV10's, with searches for lower electronic states, 2 runs (75 atoms): 26 to 30 s each on one H100.", "single points in our DFT code, with searches for lower electronic states, by r²SCAN+rVV10 (74 atoms): 22 s on 16 vCPUs (AMD EPYC).", "HSE06+rVV10 single point in our DFT code, started from r²SCAN+rVV10's, with searches for lower electronic states, 2 runs (1 to 74 atoms): 19 to 24 s each on one H200.", "r²SCAN+rVV10 relaxation of the solid metal in our DFT code (2 atoms): 8 s on 8 vCPUs (AMD EPYC)."]}